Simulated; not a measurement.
{"property": "capture of carriers at a defect's level", "host": "β-Ga₂O₃", "formula": "Ga2O3", "space_group": "C2/m", "defect": "S on a site of O next to Zn on a site of Ga", "symbol": "S_O–Zn_Ga", "level": "(+3/+2)", "lies_on": "site 1 of Ga's 2 kinds (4 O at a mean 1.84 Å in the crystal) and site 1 of O's 3 kinds (3 Ga at a mean 1.91 Å in the crystal)", "method": "Every value is calculated by DFT, and not measured, in our plane-wave PAW DFT code. Each is under its method's name: the screened hybrid HSE06; DD-r²SCAN, which is r²SCAN with a share of 1/ε∞ = 0.265 of unscreened exact exchange; the middle-range hybrid HISS; or plain r²SCAN, whose gap is too narrow. The cell has 170 sites, on r²SCAN's lattice, with one mean-value k-point and smooth cutoffs centred on 510 eV (HSE06 and HISS) and 540 eV (DD-r²SCAN and r²SCAN). Each charge's start came from a search of many sites, shapes and spins in r²SCAN and HSE06, on an earlier build. HSE06 relaxed those starts. To find two states that a downhill path joins, one charge's structure is then given the other charge and relaxed. Each method relaxed both states at those spins, and followed each along the line through the minima, with closed shells kept unpolarised. Lower electronic states were searched for at both minima's structures, and not at the other points. The points take a looser SCF tolerance than the default, which moved a test's energy by under 0.2 meV. Where the carrier leaves its orbital on the defect, the difference of the two curves is extended as a straight line. Levels have Kumagai and Oba's correction (Phys. Rev. B 89, 195205), and count from that method's own band edges. The ions beyond the cell are added, as a second vibration that a point charge displaces, to the relaxation energies, Huang–Rhys factors, light, barriers and cross-sections. Cross-sections follow Alkauskas, Yan and Van de Walle (Phys. Rev. B 90, 075202), on each method's anharmonic curves. All take HSE06's electron–phonon coupling with the bands within 26 meV of the edge, uncorrected for the cell's charge, and a point charge's Sommerfeld factor at HSE06's harmonic mean mass. That analysis is by our own code. There is no spin–orbit coupling, dispersion term, vibrational entropy or narrowing of the gap by vibrations.", "lab_check": {"result": "This kind missed most of the marks that were set before it was compared with measurements. Only its levels passed. The figures are HSE06's, mostly for Si, Ge and GaN, and no gate oxide or silicon nitride was checked.", "levels": "Passed in HSE06 and DD-r²SCAN, and missed in the other two. 55 of 57 were found, and missed by 0.13 eV on average (10% of the gap), and by up to 0.67. DD-r²SCAN's missed by 0.13, HISS's by 0.18 and r²SCAN's by 0.28. Differences within a host missed by 0.14 eV, which is 90% of their mean size, though those over 0.2 eV had the right sign in 93% of pairs. The only three in oxides (Ga₂O₃ and ZnO) were all about 0.4 eV too shallow (34 to 71% of their depth). HSE06's gaps of GaN and AlN are 8% too narrow, and the other hybrids' 5 to 16% too wide. Oxides' gaps may be further off.", "relaxation_energies": "Missed. 20 were too large by 0.17 eV on average (53% of the measured mean), as an offset and not a factor, and the other hybrids' were larger still. In GaN about 0.07 eV of that comes from how the measured ones are defined. Changes within a host were good to 28%, and those over 0.1 eV had the right sign in 96% of pairs. Ten phonon energies were 37% too low, largely as they leave out the ions beyond the cell.", "light": "Missed. All 16 energies were too low, by 0.45 eV on average (17%; DD-r²SCAN's missed by 12% and HISS's by 11%) and by up to 1.3 in ZnO, though changes over 0.2 eV within a host all had the right sign. Ten widths in GaN were within 11% on average, but their order was unreliable.", "cross_sections": "Missed badly. 30 of 44 got a value. The 16 that release under three times their relaxation energy were off by a median factor of 10, and by up to 10⁵. The other 14 were off by a median factor of about 6,000, and by up to 10¹⁰ or more, nearly all too low, as were all 7 at attractive centres.", "barriers": "Missed. The cross-sections' own had a value for only 11, which missed by 0.02 eV on average, or as much as their size. Of the 16 classical barriers on the curves, 8 were under 0.1 eV, and the rest were 0.12 to 2.3 eV. So a high barrier or a small cross-section here doesn't show that the real capture is slow."}, "known_error": "A random sample, of 69 levels of 25 defects, was repeated in HSE06 in a cell about twice as large, at one k-point. In gaps over 2 eV the levels moved by 0.3% of the gap on average, the relaxation energies by 1.5% of their mean and the barriers by 5% of theirs. In narrower gaps those were 1.3%, 7% and 27%, the last mostly in a few cases. Cross-sections typically moved under twofold, but at worst by over 10⁵ (in Ge). By the later, fuller set of those repeats, about one in nine distances between the minima, and one in seven Huang–Rhys factors, moved by 10% or more. Searching 26 crossings in all coordinates changed their barriers by about 20% of their mean, and lowered 5 by over 0.1 eV. In a small cell, VASP's HSE06 repeated 172 sums of the two relaxation energies to 0.3% of their mean in the wider gaps, and to 0.5% in the narrower. In one more it ended in another electronic state, and was 55% higher. A barrier that rests on an extended curve is rough. Searching 61 defects again, with three times the random moves, found a lower state at 7 of their 183 stable charges (4%).", "definitions": "Q is the mass-weighted distance along the straight line from the higher charge's minimum (x = 0) to the lower's (x = 1). A charge's relaxation energy is its energy at the other's structure above its own minimum. Its phonon energy is from the cell's curvature along Q about that minimum, and its Huang–Rhys factor counts the phonons in its relaxation. A barrier on the curves is the least classical energy at which the two states meet, with the carrier at its band's edge. Tunnelling or a crossing off the line can make a real activation energy far lower, and a repulsive centre's field adds to it. Marcus's is (released − λ)²/4λ, for the mean relaxation energy λ, where the two are within twofold. A capture is inverted if it releases more than the final charge's relaxation energy. Light's energies are vertical ones, between the level and that band's edge. They're given where they lie in the gap and both charges keep the carrier on the defect, and don't show that it glows. A width is at half height, for a Gaussian. It takes one vibration along the line for all those in the cell, and so is narrower than they would give wherever soft and stiff ones both take part. A cross-section is for direct capture by many phonons alone, into one final structure, and is the coefficient over √(3kT/m), with the density-of-states mass. It leaves out capture through excited or hydrogen-like states, other vibrations, Auger capture and light, so a real one can be far larger. The carrier is taken to be in its band, though many oxides trap holes by themselves. A host's atom between the sites, with an empty site beside it, has sometimes just swung aside by about 1 Å, with its bonds whole. A small v is a vacancy.", "notes_with_values_in_HSE06_unless_they_name_another_method": ["In this host HSE06 traps a hole with no defect, about 0.24 eV from its band's edge. So a defect binds one only by as much as its level is deeper than that.", "Some of these results are doubtful; see the notes after them."], "band_gap_eV": {"HSE06": 4.21, "DD-r²SCAN": 5.54, "HISS": 5.39, "r²SCAN": 3.02}, "level_above_valence_band_eV": {"HSE06": 2.08, "DD-r²SCAN": 2.69, "HISS": 2.7, "r²SCAN": 0.95}, "distance_between_the_minima_u½Å": {"HSE06": 7.45, "DD-r²SCAN": 7.44, "HISS": 7.56, "r²SCAN": 7.5}, "longest_move_of_an_atom_Å": {"HSE06": 1.09, "DD-r²SCAN": 1.11, "HISS": 1.13, "r²SCAN": 1.06}, "part_of_each_relaxation_energy_from_ions_beyond_the_cell_eV": 0.3, "states": [{"charge": 3, "net_spin_μB": 0, "structure_in_HSE06": "One S lies 0.86 Å from a 3-fold site of O, with 2 O at 1.60 to 1.61 Å, 1 Ga at 2.40 Å and 1 Zn at 2.69 Å. One Zn lies between the sites, with 5 O at 1.85 to 2.37 Å, 1 Ga at 2.58 Å and 1 S at 2.69 Å. A 4-fold site of Ga is empty, 1.52 Å from the S and 1.20 Å from the Zn. Those two atoms are 2.69 Å apart. Of the host's other atoms, these have drawn apart: Ga–O from 1.94 to 3.12 Å and O–Ga from 1.94 to 2.93 Å.", "relaxation_is_a_rough_one_from_an_extended_curve_in": "r²SCAN", "relaxation_energy_eV": {"HSE06": 2.86, "DD-r²SCAN": 3.12, "HISS": 3.33, "r²SCAN": 2.15}, "phonon_energy_meV": {"HSE06": 66, "DD-r²SCAN": 68, "HISS": 70, "r²SCAN": 63}, "Huang_Rhys_factor": {"HSE06": 42.0, "DD-r²SCAN": 45.0, "HISS": 47.0, "r²SCAN": 33.0}}, {"charge": 2, "net_spin_μB": 1, "structure_in_HSE06": "One S lies 0.80 Å from a 3-fold site of O, with 1 O at 1.58 Å, 1 Zn at 2.40 Å and 1 Ga at 2.43 Å. One Zn lies 0.74 Å from a 4-fold site of Ga, with 3 O at 1.85 to 1.91 Å and 1 S at 2.40 Å. Those two atoms are 2.40 Å apart. Of the host's other atoms, these have drawn apart: O–Ga from 1.94 to 2.94 Å.", "relaxation_is_a_rough_one_from_an_extended_curve_in": "HSE06, DD-r²SCAN, HISS and r²SCAN", "relaxation_energy_eV": {"HSE06": 3.35, "DD-r²SCAN": 3.77, "HISS": 3.94, "r²SCAN": 3.21}, "phonon_energy_meV": {"HSE06": 43, "DD-r²SCAN": 45, "HISS": 45, "r²SCAN": 40}, "Huang_Rhys_factor": {"HSE06": 75.0, "DD-r²SCAN": 81.0, "HISS": 84.0, "r²SCAN": 76.0}}], "electron_capture": {"reaction": "S_O–Zn_Ga(+3) + e⁻ → S_O–Zn_Ga(+2)", "centre": "attractive", "energy_released_eV": {"HSE06": 2.13, "DD-r²SCAN": 2.86, "HISS": 2.69, "r²SCAN": 2.07}, "barrier_rests_on_an_extended_curve_in": "HSE06, DD-r²SCAN, HISS and r²SCAN", "Marcus's_barrier_eV": {"HSE06": 0.08, "DD-r²SCAN": 0.02, "HISS": 0.06, "r²SCAN": 0.04}, "doubts_on_the_cross_section": "An attractive centre often captures much faster through its hydrogen-like states.", "direct_multiphonon_cross_section_at_300_K_cm²": {"HSE06": 4.7e-18, "DD-r²SCAN": 1.4e-15, "HISS": 3e-17, "r²SCAN": 9.1e-18}, "its_range_among_the_hybrids_in_decades": 2.5, "in_HSE06": {"coupling_eV_per_u½Å": 0.011, "coupling_taken_at": "S_O–Zn_Ga(+2)", "Sommerfeld_factor_at_300_K": 23.0, "coefficient_at_300_K_cm³_per_s": 1.1e-10, "cross_section_cm²": {"150 K": 4.9e-20, "450 K": 5.5e-17}, "its_activation_energy_near_300_K_eV": 0.18}}, "hole_capture": {"reaction": "S_O–Zn_Ga(+2) + h⁺ → S_O–Zn_Ga(+3)", "centre": "repulsive", "energy_released_eV": {"HSE06": 2.08, "DD-r²SCAN": 2.69, "HISS": 2.7, "r²SCAN": 0.95}, "Marcus's_barrier_eV": {"HSE06": 0.09, "DD-r²SCAN": 0.04, "HISS": 0.06, "r²SCAN": 0.28}, "doubts_on_the_cross_section": "In HSE06, DD-r²SCAN and HISS the curves cross close to the minimum at which the coupling was taken, where a coupling that is linear in the move vanishes, so the cross-section may be off tenfold or more, mostly by being too small. A point charge overstates the repulsion of so heavy or weakly screened a carrier.", "direct_multiphonon_cross_section_at_300_K_cm²": {"HSE06": "under 1e-24", "DD-r²SCAN": "under 1e-24", "HISS": "under 1e-24", "r²SCAN": "under 1e-24"}, "in_HSE06": {"coupling_eV_per_u½Å": 0.065, "coupling_taken_at": "S_O–Zn_Ga(+2)", "Sommerfeld_factor_at_300_K": 2.8e-09}}, "agreement_between_methods": {"the_level_lies": {"in the gap's lower half": "HSE06, DD-r²SCAN and r²SCAN", "in the gap's upper half": "HISS"}, "the_lower_barrier_on_the_curves_is": {"the electron's": "HSE06 and r²SCAN", "neither, within 0.05 eV or both too high": "DD-r²SCAN and HISS"}, "the_electron's_capture_is": {"not inverted": "HSE06, DD-r²SCAN, HISS and r²SCAN"}, "the_hole's_capture_is": {"not inverted": "HSE06, DD-r²SCAN, HISS and r²SCAN"}, "range_of_λ_among_the_hybrids_as_percent_of_its_mean": 16}, "atoms_in_HSE06": {"orbital_that_takes_the_carrier": "By Löwdin's projections at x = 0.5 and one k-point, which can make like atoms differ, it has 48% on S1 (mostly p), 25% on O1 (mostly p) and 10% on O2 (mostly p), and 1% on the half of the atoms that is furthest from the defect.", "bonds_and_near_distances_that_change_most_Å_from_+3_to_+2": ["O1–S1 1.599 → 2.909", "Ga4–O1 3.119 → 1.897", "O5–Zn1 2.239 → 2.765", "Ga2–Zn1 2.578 → 2.912", "S1–Zn1 2.687 → 2.400", "O1–Zn1 2.004 → 1.874"], "columns": "atom | place at x = 0, in Å from the defect's middle | move to x = 1, in Å | moments at x = 0 and 1, in μB | Bader charges likewise", "nearest_atoms": ["S1 | 0.68 0.40 1.16 | 0.18 -0.14 0.13 | 0.00 0.55 | 1.25 0.54", "Zn1 | -0.52 -0.29 -1.15 | 0.11 0.17 0.43 | 0.00 0.02 | 1.36 1.31", "O1 | -0.32 1.19 0.19 | -0.92 0.33 -0.49 | 0.00 0.07 | -1.30 -1.29", "O2 | 2.15 0.99 0.90 | 0.09 -0.03 0.07 | 0.00 0.18 | -1.31 -1.26", "O3 | -1.27 -1.71 -0.23 | 0.01 0.00 -0.07 | 0.00 0.00 | -1.31 -1.32", "O4 | 1.34 -0.14 -1.53 | -0.03 0.02 0.01 | 0.00 0.00 | -1.32 -1.32", "O5 | -0.60 -1.53 -3.01 | 0.03 -0.06 -0.04 | 0.00 0.00 | -1.34 -1.34", "O6 | -0.59 1.35 -2.85 | 0.03 0.04 -0.17 | 0.00 0.00 | -1.34 -1.34", "Ga1 | -0.07 1.59 3.11 | -0.03 -0.01 -0.02 | 0.00 0.01 | 1.97 1.98", "O7 | -2.86 -0.04 -1.98 | -0.04 -0.06 -0.06 | 0.00 0.00 | -1.34 -1.35", "Ga2 | -1.68 -0.06 -3.44 | 0.08 -0.03 0.06 | 0.00 0.00 | 1.95 1.97", "Ga3 | 0.10 3.08 0.10 | -0.27 -0.12 -0.10 | 0.00 0.01 | 1.99 1.98", "O8 | 2.75 -1.68 0.48 | 0.00 0.01 0.00 | 0.00 0.03 | -1.33 -1.32", "Ga4 | -3.32 1.41 -0.64 | 0.21 0.03 0.03 | 0.00 0.00 | 2.01 2.05"]}, "curves_in_HSE06": {"columns": "x | Q in u½Å | the cell's energy in eV above its own minimum, of S_O–Zn_Ga(+3) | of S_O–Zn_Ga(+2). Brackets mark a point that the curve leaves out, as one charge's electrons are changing their state there or before it, and a dash one that wasn't obtained.", "points": ["-0.24 | -1.81 | 2.665 | (4.619)", "-0.19 | -1.44 | 1.452 | (3.405)", "-0.14 | -1.03 | 0.634 | (2.587)", "-0.09 | -0.70 | 0.260 | (2.210)", "0.00 | 0.00 | 0.000 | (1.941)", "0.10 | 0.74 | 0.179 | (2.084)", "0.20 | 1.49 | 0.568 | 2.020", "0.30 | 2.23 | 1.025 | 1.636", "0.40 | 2.98 | 1.466 | 1.300", "0.50 | 3.72 | 1.843 | 1.018", "0.60 | 4.47 | 2.127 | 0.764", "0.70 | 5.21 | 2.312 | 0.518", "0.80 | 5.96 | 2.412 | 0.281", "0.90 | 6.70 | 2.471 | 0.086", "1.00 | 7.45 | 2.568 | 0.000", "1.13 | 8.45 | 2.973 | 0.253", "1.20 | 8.93 | 3.405 | 0.639", "1.28 | 9.51 | 4.259 | 1.454", "1.35 | 10.03 | 5.495 | 2.666"]}, "host_crystal": {"primitive_cell_Å": ["0.0000 3.0398 0.0000", "-1.3888 0.0000 5.6410", "6.1283 -1.5199 0.0022"], "supercell_matrix": [[-2, -2, -1], [-4, 1, 0], [1, -1, -2]], "nearest_image_Å": 12.6, "means_over_directions_in_r²SCAN": {"optical_permittivity": 3.78, "static_permittivity": 11.0, "mean_longitudinal_optical_phonon_meV": 80}, "masses_of_one_band_and_valley_in_HSE06": {"electron": {"density_of_states": 0.27, "harmonic_mean": 0.27}, "hole": {"density_of_states": 3.7, "harmonic_mean": 3.6}}}, "notes_on_the_results": {"notes_with_values_in_HSE06_unless_they_name_another_method": ["This S_O–Zn_Ga(+3) lies 0.33 eV above the lowest that was found at that charge, which lies on site 2 of Ga's 2 kinds (6 O at a mean 2.00 Å in the crystal) and site 2 of O's 3 kinds (4 Ga at a mean 2.01 Å in the crystal). The level between the two charges' lowest states, which needs a change of site, is at 2.40 eV from the valence band's edge.", "In S_O–Zn_Ga(+3), Zn has left its site.", "At the other charge's structure S_O–Zn_Ga(+3) has a lower electronic state than the one whose values are given: by 0.27 eV in HSE06 (net spin 2 μB), 0.41 eV in DD-r²SCAN (net spin 2 μB) and 0.39 eV in HISS (net spin 2 μB).", "S_O–Zn_Ga(+2) is never the lowest charge (a negative U), by at least 0.65 eV: +3 and +1 are equal at 1.75 eV from the valence band's edge, though their lowest states and its own aren't all on one kind of site.", "In HSE06, DD-r²SCAN, HISS and r²SCAN an atom moves by over 0.6 Å, so one straight vibration describes the change only roughly."]}, "run_times": ["HSE06 relaxation and search for lower electronic states in our DFT code, 4 runs (170 atoms): 26 to 31 s each on one H100.", "HSE06 in our DFT code: both charges' relaxations, the points of both curves, and the searches for lower electronic states (170 atoms): 504 s on one H100.", "HSE06 relaxation of the perfect supercell, and band edges in the primitive cell, in our DFT code (170 atoms): 19 s on one H200.", "HSE06 electron–phonon couplings with the band edges in our DFT code (170 atoms): 121 s on one H100.", "DD-r²SCAN in our DFT code: both charges' relaxations, the points of both curves, and the searches for lower electronic states (170 atoms): 456 s on one H100.", "DD-r²SCAN relaxation of the perfect supercell, and band edges in the primitive cell, in our DFT code (170 atoms): 17 s on one H200.", "HISS in our DFT code: both charges' relaxations, the points of both curves, and the searches for lower electronic states (170 atoms): 428 s on one H100.", "HISS relaxation of the perfect supercell, and band edges in the primitive cell, in our DFT code (170 atoms): 51 s on one H200.", "r²SCAN in our DFT code: both charges' relaxations, the points of both curves, and the searches for lower electronic states (170 atoms): 1,778 s on 32 vCPUs (AMD EPYC 9755).", "r²SCAN relaxation of the perfect supercell, and band edges in the primitive cell, in our DFT code (170 atoms): 20 s on 32 vCPUs (AMD EPYC)."]}